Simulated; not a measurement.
{"formula": "Ni9Sn2Sb", "space_group": "P4/mmm", "property": "Mössbauer parameters", "of": {"nucleus": "119Sn"}, "method": {"name": "r²SCAN", "program": "dft", "known_error": "In our tests its isomer shifts missed 27 measured ones by 0.12 mm/s on average, and its splittings were typically a quarter off, and too large for tin(II)."}, "notes": ["The parameters are for atoms at rest. Velocities are for the γ ray of 23.87 keV. The splitting has the sign of eQVzz, for the excited level's tabulated quadrupole moment Q of −132 mb (Stone, IAEA, INDC(NDS)-0833, 2021).", "The isomer shift is against CaSnO₃ or SnO₂, from the density at the nucleus by a straight line that is fitted to the measured shifts of 27 sites. How well it ranks similar crystals hasn't been tested.", "Spin–orbit coupling is left out, which can move the gradients at and beside Sn and Sb. In our tests it moved some heavy elements' by next to nothing, and Bi's in Bi₂Se₃ by over half."], "structure": {"cell": {"a": 3.688, "c": 11.066}, "sites": [["Ni", "1a", 0, 0, 0], ["Ni", "2e", 0, 0.5, 0.5], ["Ni", "2g", 0, 0, 0.3319], ["Ni", "4i", 0, 0.5, 0.1653], ["Sn", "2h", 0.5, 0.5, 0.3342], ["Sb", "1c", 0.5, 0.5, 0]], "relaxed_in": "r²SCAN", "starting_structure": "a calculated one from the Alexandria database"}, "values": {"sites": {"Sn": {"isomer_shift_mm_per_s": 1.39, "quadrupole_splitting_mm_per_s": 0.0, "Vzz_1e21_V_per_m2": -0.049, "asymmetry": 0, "Vzz_axis": "along c"}}}, "ground_state": {"method": "r²SCAN", "program": "dft", "energy_above_hull_meV_per_atom": 7, "magnetic_order": "none"}, "notes_on_the_results": {"notes": ["By Löwdin's projections, Sn's valence shell holds 1.47 s and 3.04 p electrons, of which the p orbital along the axis of Vzz holds 1.02 electrons, and the two across it 1.01 each on average. These counts move charge from anions to cations, so they compare only between sites with like neighbours, and to about 0.03 electron. In our tests an imbalance of under 0.2 electron followed the gradient poorly. In a few test crystals an s electron was worth about +3.6 mm/s of shift, and a p electron −0.4."]}, "run_times": {"this_property": ["r²SCAN single point with electric field gradients (12 atoms, 1,152 k-points): 22 s on 16 vCPUs (AMD EPYC).", "r²SCAN single point with electric field gradients (12 atoms, 588 k-points): 46 s on 4 vCPUs (AMD EPYC).", "r²SCAN single point (12 atoms, 588 k-points): 1.9 min on 4 vCPUs (Intel Xeon).", "Together these used 16 vCPU-minutes."]}}